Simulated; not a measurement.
{"formula": "Ni3Zn22", "space_group": "C2/m", "property": "plasma frequency and Fermi velocity", "method": {"name": "r²SCAN", "program": "The DFT code and BoltzTraP2 26.3.1", "known_error": "In our tests on 28 metals, its plasma frequencies missed the measured ones by 13% in the median and were mostly too high, most of all in the magnets Fe and FeSn, at 1.7 and 2.6 times the measured."}, "notes": ["BoltzTraP2 interpolated the bands from 3736 irreducible k-points. The sums over the Fermi surface are at 300 K, without spin–orbit coupling. The plasma frequency is Drude's, unscreened. All electrons are taken to have one mean free path λ, which isn't calculated. Correlations that make electrons heavier are left out."], "values": {"plasma_frequency_eV": 5.84, "rms_fermi_velocity_1e5_m_per_s": 10.5, "resistivity_times_mean_free_path_1e-16_ohm_m2": 15.8, "lowest_plasma_frequency_eV": 5.51, "highest_plasma_frequency_eV": 6.15, "resistivity_times_mean_free_path_along_best_axis_1e-16_ohm_m2": 14.5, "resistivity_times_mean_free_path_along_worst_axis_1e-16_ohm_m2": 17.4}, "structure": {"cell": {"a": 13.15, "b": 7.368, "c": 7.507, "beta": 110.83}, "sites": [["Ni", "2a", 0, 0, 0], ["Ni", "4i", 0.3427, 0, 0.5543], ["Zn", "4h", 0, 0.3238, 0.5], ["Zn", "4i", 0.0218, 0, 0.6751], ["Zn", "4i", 0.17, 0, 0.2835], ["Zn", "4i", 0.3141, 0, 0.8767], ["Zn", "4i", 0.352, 0, 0.2268], ["Zn", "8j", 0.0433, 0.3012, 0.189], ["Zn", "8j", 0.1568, 0.1805, 0.9615], ["Zn", "8j", 0.1913, 0.19, 0.5978]], "relaxed_in": "r²SCAN", "starting_structure": "a calculated one from the Materials Project"}, "ground_state": {"method": "r²SCAN", "program": "dft", "energy_above_hull_meV_per_atom": 0, "magnetic_order": "none"}, "notes_on_the_results": {"notes": ["The plasma frequency is 6.15 eV along b, 5.83 at 4° from a and 5.51 at 4° from the normal to the ab plane, with a root mean square of 5.84. On their own k-mesh, these sums have 0.16 states per eV and atom at the Fermi level.", "The resistivity times λ is 14.5 × 10⁻¹⁶ Ω m² along b, 15.8 along a and 17.4 normal to the ab plane, with a harmonic mean of 15.8."]}, "run_times": {"this_property": ["r²SCAN single point with band energies, 13 runs (25 atoms, 144 k-points): from 36 s (bands at 72 k-points) to 5.7 min (bands at 934 k-points) on 16 vCPUs, summing to 32 min.", "BoltzTraP2, band interpolation and Boltzmann transport, 4 runs (25 atoms): from 11 s (8 bands, 72 irreducible k-points) to 20 s (9 bands, 1,288 irreducible k-points) on 4 vCPUs (AMD EPYC), summing to 63 s.", "BoltzTraP2, band interpolation and Boltzmann transport (25 atoms, 9 bands, 3,736 irreducible k-points): 85 s on 32 vCPUs (AMD EPYC).", "Together these used 9.4 vCPU-hours."]}}